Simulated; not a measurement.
{"step": "Si–Si + HF → Si–F + H–Si", "site": "a vacancy of O", "place": "1.9 Å into the amorphous Si₄O₅N₂ from interface 1, Si(001) under Si₄O₅N₂", "stack": "Si₄O₅N₂ on Si(001)", "series": ["the reactions of one O vacancy (at O231, a vacancy of O) in a stack of Si₄O₅N₂ on Si(001), by the reagent", "the step Si–Si + HF → Si–F + H–Si, at the O vacancy of amorphous Si₄O₅N₂ in a stack of Si₄O₅N₂ on Si(001), by its depth at interface 1, Si(001) under Si₄O₅N₂"], "model": "The clean cell has 236 atoms and is 11.5 × 11.5 Å in the plane. It repeats 18 Å of Si and 11 Å of amorphous Si₄O₅N₂, with no vacuum. In the plane the Si has r²SCAN's lattice constant (a = 5.444 Å). The film is one small, fully bonded network of about 2.4 g/cm³, which stands in for the glass. The channel's atoms with one, two and three bonds to O or N number 4, 4 and 1 at interface 1, and 4, 5 and 3 at interface 2. The cell is one of 48 networks that were annealed by switching bonds under a model of springs, with six H atoms on chosen sorts of site. The learned potential PET-MAD relaxed the lowest, and r²SCAN chose among eight for a low energy, a clean gap, a small field in the channel and a usual density. The cell was aged until 47 anneals and pushes with PET-MAD proposed nothing that r²SCAN put 0.01 eV lower. r²SCAN then relaxed its atoms and its period. A real interface has many local structures, and this is only one.", "method": "Plane-wave PAW DFT in our DFT code, with waves that fade out about a cutoff of 510 eV and end at 561, the one k-point (¼, ¼, ¼) and 0.01 eV of Gaussian smearing. A model of springs sketched routes for this step, with its possible partners and the sides from which they meet. PET-MAD and another learned potential followed those, and proposed 2 routes. The meta-GGA r²SCAN took a single point at each one's top, and relaxed the ends of each, with all atoms free in a fixed lattice. It ran a climbing-image nudged elastic band of five inner images on 2 of them, and the one with about the lowest top is given, with a preference for the named bonds and for low ends. The screened hybrid HSE06 then relaxed that route's ends and band again. The values in the double range-separated hybrid HISS are single points on HSE06's structures. The values in r²SCAN+rVV10 and the GGA RPBE are single points on r²SCAN's structures. The periodic images of each stage's fitted dipole are removed by this study's own model of layered dielectrics. Every functional's start, top and end were solved with a search for lower electronic states. This is one step at one site of one model, and another mechanism can be lower. The energies have no vibrations, tunnelling or temperature.", "known_errors": "Against 10 measured activation energies of H₂'s reaction with dangling bonds and of the H's loss, with zero-point terms, HSE06 was 0.35 eV off on average (16% of their size). That missed our marks, but beat predicting no change between like cases. The others' mean misses were: HISS 0.36 eV (17%), r²SCAN 0.39 eV (18%). At the Si and Ge of a channel, its barriers counted from H₂ in the gas were on average 0.33 eV too low (21%), and its energies to free an H atom 0.48 eV too high (18%). Some of the measured barriers count from H₂ dissolved in the oxide, which could move that first error by 0.1 eV (6%) either way. Those are all in Si, SiGe, SiC or SiO₂, and no other material's, passivant's or step's energy was checked. In 162 cases drawn at random, a wider search from another seed found a top over 0.1 eV lower in r²SCAN for 11, by up to 1.05 eV (65% of its barrier). In 124 cases, VASP's r²SCAN barrier on the same structures differed by 0.01 eV on average (0.9%). A site alone was relaxed once from the clean stack's structure, with no search for lower forms. ", "conventions": "The reaction energy is the end's less the start's. Each is this route's own local minimum, with the reactants or the products side by side, and their lowest form can lie well under it. Atoms keep their numbers in the clean stack, but for added ones and the site's own H, which follow those, and z runs across the layers. Each near atom is given in one periodic image, so a bond may cross the cell's edge. An IAO charge is an atom's charge in our DFT code's intrinsic atomic orbitals.", "bonds_in_HSE06": {"broken": ["Si176–Si178", "F237–H238"], "formed": ["Si176–H238", "Si178–F237"]}, "barrier_eV": {"HSE06": 0.76, "HISS": 0.8, "r²SCAN": 0.61, "r²SCAN+rVV10": 0.61, "RPBE": 0.56}, "reverse_barrier_eV": {"HSE06": 2.28, "HISS": 2.45, "r²SCAN": 2.21, "r²SCAN+rVV10": 2.2, "RPBE": 2.05}, "reaction_energy_eV": {"HSE06": -1.52, "HISS": -1.65, "r²SCAN": -1.6, "r²SCAN+rVV10": -1.58, "RPBE": -1.5}, "eV over the neutral site alone and HF in the gas": {"start": {"HSE06": 0.52, "HISS": 0.48, "r²SCAN": 0.27, "r²SCAN+rVV10": 0.1, "RPBE": 0.94}, "top": {"HSE06": 1.27, "HISS": 1.28, "r²SCAN": 0.88, "r²SCAN+rVV10": 0.71, "RPBE": 1.5}, "end": {"HSE06": -1.0, "HISS": -1.17, "r²SCAN": -1.33, "r²SCAN+rVV10": -1.49, "RPBE": -0.55}}, "agreement_of_the_functionals": {"spread_of_the_barrier": "0.24 eV, or 32% of HSE06's barrier", "all_give_the_reaction_energy_one_sign": true}, "paths": {"HSE06": {"distance_along_it_angstrom": [0.0, 1.11, 2.56, 3.65, 4.84, 6.05, 7.32], "uncorrected_energy_eV": [0.0, 0.2, 0.76, -0.23, -0.15, -0.86, -1.52], "lengths_angstrom": {"Si176–Si178": [2.44, 2.46, 2.77, 3.06, 3.05, 3.11, 3.36], "Si176–H238": [3.69, 2.69, 1.81, 1.62, 1.6, 1.51, 1.45], "Si178–F237": [2.76, 2.72, 2.7, 3.15, 2.67, 1.71, 1.61], "F237–H238": [0.95, 0.93, 1.35, 2.46, 2.44, 2.08, 2.11]}}, "r²SCAN": {"distance_along_it_angstrom": [0.0, 0.96, 2.13, 3.0, 4.17, 5.49, 7.05], "uncorrected_energy_eV": [0.0, 0.07, 0.2, 0.61, -0.07, -0.49, -1.61], "lengths_angstrom": {"Si176–Si178": [2.44, 2.44, 2.53, 2.76, 3.03, 3.09, 3.36], "Si176–H238": [3.72, 3.1, 2.3, 1.82, 1.6, 1.56, 1.45], "Si178–F237": [2.76, 2.72, 2.88, 2.7, 2.95, 1.96, 1.61], "F237–H238": [0.96, 0.96, 0.95, 1.34, 2.47, 2.19, 2.12]}}}, "hydrogen's_vibrations_in_r²SCAN": {"moving_atoms_with_all_others_held": ["H238"], "harmonic_modes_per_cm": {"start": [453, 630, 3023], "top": ["939i", 966, 1469], "end": [792, 1122, 2346]}, "zero_point_energy_to_add_eV": {"barrier": {"H": -0.103, "D": -0.073}, "reverse_barrier": {"H": -0.113, "D": -0.08}, "reaction_energy": {"H": 0.01, "D": 0.007}}}, "rates": {"about": "Estimates as (kT/h) exp(−barrier/kT), with any zero-point term above, and with no entropy or tunnelling. They are for atoms that already lie as at that end, so the supply of a reactant isn't in them. A barrier under 0.15 eV has none, nor has a path with no top between its ends, or an end that is held or that lies over a dip. The isotope ratio is from the harmonic partition functions of the modes above. An error of 0.1 eV is a factor of 18 at 125 °C, and of 6 at 400 °C.", "forward at 125 °C": {"log10_per_second": {"HSE06": 4.6, "HISS": 4.1, "r²SCAN": 6.5, "r²SCAN+rVV10": 6.5, "RPBE": 7.1}, "spread_in_decades": 3.0, "rate_over_that_with_D_for_every_moving_H": 3.0}, "forward at 400 °C": {"log10_per_second": {"HSE06": 8.2, "HISS": 7.9, "r²SCAN": 9.4, "r²SCAN+rVV10": 9.4, "RPBE": 9.7}, "spread_in_decades": 1.8, "rate_over_that_with_D_for_every_moving_H": 2.1}, "reverse at 125 °C": {"log10_per_second": {"HSE06": -14.5, "HISS": -16.7, "r²SCAN": -13.6, "r²SCAN+rVV10": -13.5, "RPBE": -11.6}, "spread_in_decades": 5.1, "rate_over_that_with_D_for_every_moving_H": 2.8}, "reverse at 400 °C": {"log10_per_second": {"HSE06": -3.1, "HISS": -4.3, "r²SCAN": -2.6, "r²SCAN+rVV10": -2.5, "RPBE": -1.4}, "spread_in_decades": 2.9, "rate_over_that_with_D_for_every_moving_H": 1.9}}, "electrons_in_HSE06": {"gap of Si, eV": 1.13, "start": {"iao_charges": {"F237": -0.43, "H238": 0.42, "Si178": 1.09, "Si176": 1.31}}, "top": {"iao_charges": {"F237": -0.61, "H238": 0.1, "Si178": 1.28, "Si176": 1.47}}, "end": {"iao_charges": {"F237": -0.53, "H238": -0.19, "Si178": 1.6, "Si176": 1.47}}}, "ends_in_HSE06": {"start": [{"atom": "F237", "bonds_angstrom": {"H238": 0.952}}, {"atom": "H238", "bonds_angstrom": {"F237": 0.952}}, {"atom": "Si178", "bonds_angstrom": {"N128": 1.723, "N131": 1.735, "N136": 1.737, "Si176": 2.437}, "bond_angles_degrees": [89.7, 103.7, 104.6, 109.5, 109.6, 135.7]}, {"atom": "Si176", "bonds_angstrom": {"O191": 1.687, "O206": 1.694, "N135": 1.755, "Si178": 2.437}, "bond_angles_degrees": [90.8, 110.2, 110.6, 110.7, 110.8, 122.1]}], "end": [{"atom": "F237", "bonds_angstrom": {"Si178": 1.609}}, {"atom": "H238", "bonds_angstrom": {"Si176": 1.45}}, {"atom": "Si178", "bonds_angstrom": {"F237": 1.609, "N136": 1.676, "N128": 1.678, "N131": 1.729}, "bond_angles_degrees": [91.8, 100.8, 102.4, 104.5, 128.3, 133.3]}, {"atom": "Si176", "bonds_angstrom": {"H238": 1.45, "O191": 1.687, "O206": 1.692, "N135": 1.778}, "bond_angles_degrees": [97.1, 106.2, 109.5, 111.9, 112.9, 118.6]}]}, "near_atoms_in_HSE06_angstrom": {"start": {"H238": [0.15, -1.49, -1.5], "F237": [-0.07, -1.37, -0.58], "Si178": [-1.11, 1.17, -0.32], "Si176": [0.76, 0.94, 1.21], "O191": [1.69, -0.47, 1.29], "N136": [-1.51, 0.56, -1.9], "N135": [-0.32, 1.03, 2.59], "N128": [-2.49, 1.07, 0.7], "O202": [-0.93, -2.4, 1.54], "Si180": [2.4, -1.77, 0.51], "O222": [2.63, -1.18, -0.99], "O206": [1.77, 2.3, 1.15], "N131": [-1.15, 2.79, -0.95], "Si179": [-2.05, 0.78, 2.33], "Si115": [-1.91, -0.95, -2.62], "Si109": [2.32, -0.47, -2.45], "Si157": [-0.19, -3.51, 0.61], "N134": [1.54, -3.34, 0.47], "Si116": [-1.44, 2.21, -2.56], "O199": [-2.73, -2.07, -1.66], "O227": [-2.44, -0.7, 2.82], "O224": [1.95, 3.03, -1.28], "Si100": [0.3, -1.23, -3.68], "O213": [-0.83, -3.79, -0.88], "Si110": [2.28, 2.05, -2.56], "Si169": [2.3, 3.56, 0.2], "Si165": [-1.62, 4.09, 0.01], "Si173": [-0.08, 1.33, 4.27], "Si149": [-3.84, 2.19, 0.44], "H119": [2.24, -3.15, -2.47], "H144": [1.99, 0.22, 4.21]}, "top, those over 0.1 Å from the start": {"H238": [0.0, 0.0, 0.0], "F237": [-0.02, -1.25, -0.5], "Si178": [-1.29, 1.13, -0.4], "Si176": [0.87, 0.89, 1.32], "O191": [1.78, -0.48, 1.39], "N136": [-1.61, 0.56, -1.95], "Si157": [-0.18, -3.42, 0.54], "H144": [1.74, -0.13, 4.29]}, "end, those over 0.1 Å from the start": {"H238": [0.71, 1.13, 0.0], "F237": [-0.8, -0.34, -0.03], "Si178": [-1.66, 0.92, -0.53], "Si176": [1.1, 1.0, 1.39], "O191": [1.83, -0.51, 1.53], "N136": [-1.95, 0.55, -2.14], "N135": [-0.28, 1.1, 2.5], "N128": [-2.77, 1.06, 0.72], "O222": [2.46, -1.14, -0.88], "O206": [2.07, 2.39, 1.46], "N131": [-1.25, 2.56, -0.92], "Si115": [-2.01, -1.04, -2.78], "Si109": [2.22, -0.47, -2.37], "Si116": [-1.54, 2.2, -2.63], "O227": [-2.34, -0.67, 2.78], "O224": [1.98, 2.93, -1.09], "Si110": [2.23, 2.03, -2.45], "Si169": [2.44, 3.55, 0.33], "Si165": [-1.57, 3.97, -0.01], "Si149": [-3.99, 2.3, 0.48], "H144": [1.72, -0.13, 4.26]}}, "other_routes_in_r²SCAN": ["Its top lies 0.00 eV over the given one's."], "run_times": ["r²SCAN relaxation in our DFT code (236 atoms): 60 s on 16 vCPUs (AMD EPYC).", "r²SCAN single point with a search for lower states in our DFT code, 5 runs (235 to 237 atoms): 93 to 164 s each on 16 vCPUs (AMD EPYC, Intel Xeon).", "sketches of the reaction's routes from a model of springs: 4 s on 2 vCPUs (Intel Xeon).", "searches for saddles and their ends with a learned potential, and not DFT (237 atoms): 42 s on one shared H100.", "r²SCAN single point in our DFT code, 2 runs (237 atoms): 89 to 92 s each on 16 vCPUs (Intel Xeon).", "r²SCAN relaxation of a reaction's end in our DFT code, 5 runs (235 to 237 atoms): 71 to 133 s each on 16 vCPUs (AMD EPYC, Intel Xeon, Intel Xeon 6975P-C).", "search of the reaction's routes with the learned potential PET-MAD (237 atoms): 1,242 s on 16 vCPUs (AMD EPYC).", "r²SCAN elastic band in our DFT code, 2 runs (237 atoms): 936 to 1,372 s each on 16 vCPUs (AMD EPYC, Intel Xeon).", "HSE06 relaxation in our DFT code (236 atoms): 245 s on 16 vCPUs (AMD EPYC).", "HSE06 single point with a search for lower states in our DFT code (236 atoms): 29 s on one H200.", "HSE06 relaxation of a reaction's end in our DFT code (237 atoms): 444 s on 16 vCPUs (Intel Xeon).", "HSE06 relaxation of a reaction's end in our DFT code, 2 runs (235 to 237 atoms): 15 to 22 s each on one H100.", "HSE06 elastic band in our DFT code (237 atoms): 119 s on one H100.", "HSE06 single point with a search for lower states in our DFT code, 3 runs (237 atoms): 596 to 1,242 s each on 32 vCPUs (AMD EPYC, Intel Xeon).", "HSE06 single point with a search for lower states in our DFT code (235 atoms): 29 s on one H100.", "HISS single point with a search for lower states in our DFT code, 3 runs (237 atoms): 516 to 1,892 s each on 32 vCPUs (AMD EPYC, Intel Xeon).", "HISS single point with a search for lower states in our DFT code (236 atoms): 48 s on one H200.", "HISS single point with a search for lower states in our DFT code (235 atoms): 56 s on one H100.", "RPBE single point with a search for lower states in our DFT code, 5 runs (235 to 237 atoms): 61 to 145 s each on 16 vCPUs (AMD EPYC, Intel Xeon).", "r²SCAN+rVV10 single point with a search for lower states in our DFT code, 5 runs (235 to 237 atoms): 92 to 316 s each on 16 vCPUs (AMD EPYC, Intel Xeon).", "r²SCAN displacements of hydrogen in our DFT code, 3 runs (237 atoms): 109 to 269 s each on 16 vCPUs (AMD EPYC, Intel Xeon)."]}